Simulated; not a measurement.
{"formula": "AgAu2F8", "space_group": "P-1", "property": "band gap", "method": {"name": "HSE06, without phonons or spin–orbit coupling, but for the values that name the coupling", "program": "dft", "known_error": "We have no test on such magnets, and in our tests on 44 magnetic insulators of 3d metals HSE06 missed the measured gap by 0.7 eV on average."}, "notes": ["Whether the gap is direct is judged in the zone of the magnetic cell, which is twice as large as the crystal's primitive cell and folds its bands.", "That is with the moments along c, and is only an estimate, since a magnet's band edges may be other states in the two methods.", "The remaining notes are on the crystal's structure and ground state.", "r²SCAN+rVV10 can choose the wrong magnetic order, or give one to a crystal that really has none."], "caution": "The crystal's structure or ground state is in some doubt; see the notes after the results.", "values": {"band_gap_eV": 2.25, "gap_type": "indirect", "least_direct_gap_eV": 2.3, "band_gap_with_spin_orbit_eV": 2.18, "sizes_of_the_largest_moments_within_atomic_spheres_μB": {"Ag": 0.62}}, "structure": {"cell": {"a": 5.117, "b": 5.577, "c": 6.064, "alpha": 65.61, "beta": 85.08, "gamma": 85.2}, "sites": [["Ag", "1a", 0, 0, 0], ["Au", "2i", 0.2513, 0.3012, 0.3692], ["F", "2i", 0.2605, 0.6488, 0.1025], ["F", "2i", 0.2367, 0.4384, 0.6122], ["F", "2i", 0.2361, -0.044, 0.6292], ["F", "2i", 0.2849, 0.1486, 0.1293]], "relaxed_in": "r²SCAN+rVV10", "starting_structure": "a calculated one from the Alexandria database"}, "ground_state": {"method": "r²SCAN+rVV10", "program": "dft", "energy_above_hull_meV_per_atom": 15, "band_gap_eV": 0.72, "band_gap_with_spin_orbit_eV": 0.64, "magnetic_order": "antiferromagnetic", "kind_of_order_is_decided_in_this_method": false}, "notes_on_the_results": {"notes": ["The gap with spin–orbit coupling is HSE06's, less the 0.07 eV that the coupling takes from the gap in r²SCAN+rVV10 on this structure.", "The remaining notes are on the crystal's structure and ground state.", "The crystal's relaxation moved far from the starting structure.", "The crystal lies 15 meV per atom above another structure of this formula, a measured one (COD 1509209) in space group P2_1/c.", "The magnetic order is undecided, since the lowest states are too close to rank with confidence.", "The gap depends on the order: in r²SCAN+rVV10 and on the same k-points, another state, with a net moment of 1.0 μB per formula unit, has a gap that is 0.07 eV narrower."]}, "run_times": {"this_property": ["HSE06 single point with band energies (22 atoms, 24 k-points, bands at 6 k-points, spin-polarised): 76 s on 16 vCPUs (AMD EPYC)."]}}